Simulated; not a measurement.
{"formula": "Zn2Si2As3P", "space_group": "C2", "property": "infrared spectrum", "method": {"name": "r²SCAN, from the harmonic vibrations at Γ and the Born charges", "program": "dft", "known_error": "In our tests of r²SCAN on 200 measured infrared and Raman lines of 41 crystals, half of the frequencies were within 1.6% and nine in ten within 7%, soft ones worst, but no intensity was compared with a measurement."}, "notes": ["By symmetry, the optical modes are 10A + 11B, seen in both Raman and infrared spectra.", "The lines are at their harmonic, transverse frequencies. Stability away from Γ wasn't calculated. Only some are described one by one, mostly the strongest. Intensities are areas, averaged over directions and for a mole of the formula as it's written. A relative one has the largest as 100. Brackets give the direction of the field that is absorbed. Only the main shares of the kinetic energy are given. A line with no motion named may still stretch bonds.", "The remaining notes are on the crystal's structure and ground state.", "The gap in r²SCAN is typically 20 to 30% too narrow, by our tests."], "structure": {"cell": {"a": 12.109, "b": 5.558, "c": 5.537, "beta": 116.83}, "sites": [["Zn", "4c", 0.1212, 0, 0.8622], ["Si", "4c", 0.1232, 0.514, 0.3786], ["As", "2a", 0, 0.2727, 0], ["As", "4c", 0.2499, 0.7599, 0.2612], ["P", "2b", 0, 0.7401, 0.5]], "relaxed_in": "r²SCAN", "starting_structure": "a calculated one from the Materials Project"}, "values": {"infrared_active_lines": 21, "strongest_line_cm-1": 456, "its_intensity_km_per_mol": 442, "total_intensity_km_per_mol": 1863, "highest_polar_longitudinal_frequency_cm-1": 470, "lines": [{"frequency_cm-1": 87, "symmetry": "A (∥ b)", "relative_intensity": 0, "raman_active": true, "kinetic_energy": "Zn 54%, As 38%"}, {"frequency_cm-1": 209, "symmetry": "B (⊥ b)", "relative_intensity": 14, "raman_active": true, "kinetic_energy": "Zn 56%, As 37%"}, {"frequency_cm-1": 235, "symmetry": "B (⊥ b)", "relative_intensity": 19, "raman_active": true, "kinetic_energy": "As 65%, Zn 34%"}, {"frequency_cm-1": 235, "symmetry": "A (∥ b)", "relative_intensity": 14, "raman_active": true, "kinetic_energy": "As 56%, Zn 44%"}, {"frequency_cm-1": 322, "symmetry": "B (⊥ b)", "relative_intensity": 19, "raman_active": true, "kinetic_energy": "P 80%"}, {"frequency_cm-1": 380, "symmetry": "B (⊥ b)", "relative_intensity": 46, "raman_active": true, "kinetic_energy": "Si 78%, As 21%", "motion": "stretches Si–As"}, {"frequency_cm-1": 396, "symmetry": "B (⊥ b)", "relative_intensity": 72, "raman_active": true, "kinetic_energy": "Si 80%, As 16%", "motion": "stretches Si–As"}, {"frequency_cm-1": 401, "symmetry": "A (∥ b)", "relative_intensity": 35, "raman_active": true, "kinetic_energy": "Si 87%", "motion": "stretches Si–As"}, {"frequency_cm-1": 439, "symmetry": "A (∥ b)", "relative_intensity": 70, "raman_active": true, "kinetic_energy": "Si 64%, P 33%", "motion": "stretches Si–P"}, {"frequency_cm-1": 456, "symmetry": "B (⊥ b)", "relative_intensity": 100, "raman_active": true, "kinetic_energy": "Si 51%, P 47%", "motion": "stretches Si–P"}], "all_absorbing_lines_cm-1": [87, 88, 118, 122, 139, 154, 207, 209, 214, 224, 235, 235, 265, 287, 322, 380, 386, 396, 401, 439, 456], "their_relative_intensities": [0, 0, 0, 0, 2, 4, 9, 14, 2, 3, 19, 14, 7, 1, 19, 46, 5, 72, 35, 70, 100]}, "ground_state": {"method": "r²SCAN", "program": "dft", "energy_above_hull_meV_per_atom": 4, "magnetic_order": "none"}, "notes_on_the_results": {"notes": ["The Born charges, as means over directions and each element's atoms, are 1.75 for Zn, 1.95 for Si, −1.75 for As and −2.13 for P."]}, "run_times": {"this_property": ["r²SCAN DFPT Γ-point phonons, permittivity and Born charges with their ground state (8 atoms, 128 k-points, 960-point k-mesh for the field's response in a reduced basis): 8.9 min on 16 vCPUs (AMD EPYC)."]}}